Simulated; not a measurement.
{"formula": "Rh2TiS4", "space_group": "C2/m", "property": "magnetic ground state among collinear orders", "method": {"name": "r²SCAN", "program": "dft", "known_error": "On metals with no moment on V to Ni or in an f shell in our tests, it told rightly whether a magnet has a net moment or is an antiferromagnet in 4 of 7, gave moments to 7 of 18 that have no magnetic order, and made weak magnets' moments several times too large. Its competing phases and elements may have used any of our builds. Put on one zero, their energies agreed within 0.13 meV per atom in nine of ten, but about one magnetic run in fifty ended in another state."}, "notes": ["The moments are spins alone, and a site's is that within a sphere whose radius is about 0.4 of its atom's shortest bond.", "A label such as S1 counts that element's sites, in the structure's order.", "r²SCAN can give a metal moments that are too large, or that the real one lacks, and can choose the wrong order."], "caution": "Some of these results are doubtful; see the notes after them.", "values": {"magnetic_order": "antiferromagnetic", "kind_of_order_is_decided_in_this_method": true, "net_moment_μB_per_formula_unit": 0.0, "site_moments_μB": {"Rh": [0.06, -0.06], "Ti": [0.86, -0.86], "S1": [0.04, -0.04], "S2": [0.04, -0.04]}, "list_of_orders": [{"order": "the ground state's order (spins opposed in none of the Ti–Ti pairs at 3.49 Å, none at 6.21 Å and all at 6.53 Å)", "energy_meV_per_magnetic_atom": -36}, {"order": "spins opposed in none of the Ti–Ti pairs at 3.49 Å, all at 6.21 Å and none at 6.53 Å", "energy_meV_per_magnetic_atom": -22}, {"order": "spins opposed in none of the Ti–Ti pairs at 3.49 Å, all at 6.21 Å and all at 6.53 Å", "energy_meV_per_magnetic_atom": -20}, {"order": "spins opposed in half of the Ti–Ti pairs at 3.49 Å, none at 6.21 Å and 1/4 at 6.53 Å", "energy_meV_per_magnetic_atom": -7.9}, {"order": "parallel spins", "energy_meV_per_magnetic_atom": 0}, {"order": "spins opposed in all of the Ti–Ti pairs at 3.49 Å, none at 6.21 Å and half at 6.53 Å", "energy_meV_per_magnetic_atom": 4.7}]}, "structure": {"cell": {"a": 12.587, "b": 3.484, "c": 6.194, "beta": 118.93}, "sites": [["Rh", "4i", 0.2606, 0, 0.2502], ["Ti", "2a", 0, 0, 0], ["S", "4i", 0.1353, 0, 0.8172], ["S", "4i", 0.3658, 0, 0.7008]], "relaxed_in": "r²SCAN", "starting_structure": "a calculated one from the Alexandria database"}, "ground_state": {"method": "r²SCAN", "program": "dft", "energy_above_hull_meV_per_atom": 75}, "notes_on_the_results": {"notes": ["By their coarse meshes of k-points, the list's energies can be several meV off.", "Spins are parallel out to 6.19 Å, and opposed in all of the Ti–Ti pairs at 6.53 Å and in all at 6.58 Å. The spins form alternating (100) layers, 5.5 Å apart.", "This is the lowest state found from nine collinear starts. The list's distances and energies, per Ti, are from rougher runs with fewer k-points, on the structure relaxed from parallel spins. With the two compared states relaxed and with the full k-points, this state lies 37 meV per Ti below parallel spins. The list leaves out further states, from +1.3 up.", "The ground state's bands, in r²SCAN, touch or overlap only slightly, and that functional can close a real gap."]}}